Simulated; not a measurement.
{"material": "amorphous Al₆₁La₂₅Zr₁₄ oxide", "nominal_atomic_percent": {"Al": 23.74, "La": 9.73, "O": 61.09, "Zr": 5.45}, "how_its_cells_were_made": "The learned potential PET-MAD-S 1.6 cooled 6 melts of about 101 atoms (starting temperature 3300 to 3900 K) at 72 to 85 K/ps, with its pressure corrected to DFT's, to 45% of their starting temperature, and then to 300 K in a few ps. VASP, in r²SCAN+rVV10 without spin, then relaxed each glass's atoms and volume at 0 K. Springs kept the hot anions from pairing. So fast a quench leaves more disorder than a real glass has, and the composition may really crystallise or unmix.", "cell": "Number 4 of 6. One cell's values scatter about the glass's.", "atoms_in_the_cell": {"Al": 24, "La": 10, "O": 63, "Zr": 6}, "structure": {"method": "A learned potential's quench, last relaxed in r²SCAN+rVV10 by our DFT code.", "cubic_cell_side_angstrom": 10.93, "positions_angstrom": {"Al": [[4.22, 2.92, 10.9], [9.24, 9.94, 0.76], [10.3, 4.26, 0.14], [4.04, 5.27, 2.06], [6.72, 6.13, 3.81], [6.34, 2.64, 5.72], [5.03, 8.6, 3.02], [8.24, 1.85, 0.33], [2.51, 7.76, 3.75], [6.79, 8.18, 0.86], [3.89, 7.52, 0.58], [3.22, 7.07, 6.68], [5.71, 7.12, 9.55], [0.56, 8.35, 6.38], [3.16, 8.67, 8.55], [1.17, 8.92, 1.33], [3.59, 0.95, 8.81], [1.06, 1.98, 0.62], [1.21, 6.24, 0.81], [10.51, 5.21, 6.09], [6.71, 1.22, 8.56], [7.69, 9.29, 3.43], [5.06, 4.65, 7.97], [7.98, 9.13, 8.78]], "La": [[10.11, 6.81, 3.22], [8.77, 0.17, 6.27], [0.15, 0.01, 9.15], [9.01, 3.49, 8.21], [0.28, 10.68, 3.83], [2.0, 4.23, 9.06], [4.25, 10.47, 5.8], [9.56, 3.2, 3.39], [7.18, 4.84, 0.83], [2.77, 2.15, 3.31]], "O": [[1.39, 7.39, 2.38], [2.07, 10.22, 2.36], [3.75, 8.94, 4.17], [9.48, 0.65, 0.23], [7.04, 1.76, 1.57], [8.81, 5.05, 6.58], [6.05, 9.94, 3.85], [8.32, 7.08, 0.71], [5.64, 6.75, 0.41], [5.03, 9.11, 1.24], [1.82, 7.81, 7.57], [2.77, 10.32, 8.66], [2.67, 8.83, 0.34], [10.44, 6.97, 6.15], [7.93, 10.91, 8.64], [3.6, 5.47, 7.3], [8.39, 0.01, 3.82], [0.16, 2.87, 10.29], [0.47, 5.53, 10.12], [7.57, 9.07, 6.98], [8.96, 4.99, 10.07], [4.26, 1.16, 10.46], [6.7, 8.54, 9.89], [1.58, 0.4, 0.04], [7.45, 2.53, 4.36], [1.13, 8.55, 4.72], [2.57, 3.3, 5.49], [2.22, 1.91, 8.18], [8.78, 7.43, 8.41], [4.21, 8.43, 7.11], [6.2, 5.73, 8.66], [5.11, 0.81, 7.92], [10.47, 9.44, 1.91], [3.95, 7.15, 2.47], [9.05, 3.28, 1.02], [2.9, 6.55, 5.05], [7.33, 2.06, 7.07], [6.64, 6.59, 5.47], [10.72, 4.89, 4.41], [0.61, 1.91, 2.33], [5.16, 1.59, 4.88], [4.46, 0.83, 2.33], [0.44, 4.11, 7.17], [10.87, 5.19, 1.56], [9.39, 9.19, 10.07], [4.98, 4.02, 1.1], [5.3, 5.15, 3.52], [0.41, 7.75, 0.16], [5.42, 3.97, 6.36], [4.36, 3.62, 9.25], [8.11, 5.33, 3.05], [2.55, 2.94, 0.53], [10.54, 1.72, 5.05], [10.34, 1.57, 7.66], [10.68, 9.81, 6.91], [4.02, 7.58, 9.61], [2.94, 5.89, 0.6], [8.72, 8.3, 4.49], [6.6, 7.69, 2.85], [7.75, 9.55, 1.59], [2.12, 0.66, 5.3], [2.98, 4.42, 3.2], [7.34, 2.36, 9.8]], "Zr": [[3.51, 10.65, 0.91], [6.46, 1.01, 3.25], [9.67, 7.0, 10.15], [8.25, 7.26, 6.36], [1.11, 2.13, 6.39], [3.86, 4.74, 5.06]]}}, "density": {"method": "The volume that VASP's r²SCAN+rVV10 gave after the learned potential's quench.", "known_error": "It was 4% from the measured density (root mean square) in 45 oxide glasses and dense films.", "g_per_cm3": 4.57}, "thermal_conductivity": {"method": "Calculated by the harmonic theory of Allen and Feldman, in r²SCAN+rVV10 without spin, by our plane-wave PAW DFT code. That relaxed the cell's atoms again at its volume, to 0.003 eV/Å, and found its force constants by perturbation theory, at 500 eV and Γ. They were interpolated to 4×4×4 wavevectors, with the long-ranged forces of the Born charges. A mode's diffusivity sums its couplings to the others by the heat flux, and we gave that sum's delta function a Gaussian's standard deviation of 1.2 meV, which is four spacings of the lower half of the modes. The modes have Bose–Einstein statistics, and the structure is frozen at every temperature. Anharmonicity, the long free paths of sound waves, any electrons' heat and a film's interfaces are left out.", "known_error": "It usually reads low, and it failed its check on films. For about 55 bulk oxide glasses at room temperature, it gave a median 0.8 of the measured value, and 0.65 to 1.1 for eight in ten. About a quarter of those were measured as diffusivities, which we multiplied by our own heat capacities. For 19 oxide and nitride films the median was 0.8 too, but that range was 0.5 to 1.6, and it predicted the changes between one laboratory's films no better than assuming none. In–Zn and In–Ga–Zn oxides read 0.45 to 0.75, and no oxide of Hf or Zr could be checked. Other temperatures are nearly unchecked, and the cold values can be much lower still, as Si₃N₄'s was at 100 K.", "at_300_k_w_per_m_k": 0.906, "along_x_y_and_z_at_300_k_w_per_m_k": [0.894, 0.942, 0.881], "by_temperature_w_per_m_k": {"100 K": 0.393, "150 K": 0.581, "200 K": 0.724, "250 K": 0.829, "300 K": 0.906, "400 K": 1.0, "500 K": 1.06, "600 K": 1.09}}, "dielectric_response": {"method": "Perturbation theory in r²SCAN+rVV10 by our DFT code, on a shifted 2×2×2 mesh, with the ions' part from the harmonic modes at Γ. One soft mode can dominate that part in a cell.", "known_error": "These weren't themselves checked against measurements. In 356 oxide cells both constants were a median 2% above those of a method in VASP, whose static constant erred by about 25% against measured oxides. That one was 1.6 to 1.8 times too high for five of nine films with much La or Zr, and only 0.4 to 0.6 of the four highest measured constants, those of Nb₂O₅, SrTa₂O₆, LaLuO₃ and a bismuth borate.", "electronic_dielectric_constant": 3.51, "static_dielectric_constant": 16.2, "mean_born_charges_e": {"Al": 2.77, "La": 4.02, "O": -2.14, "Zr": 4.73}}, "run_times": ["r²SCAN+rVV10 relaxation, perturbation theory with a field and Allen–Feldman sums in our DFT code (103 atoms): 509 s on 16 vCPUs (AMD EPYC)."]}